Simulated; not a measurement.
{"formula": "RhAuGa4", "space_group": "Imma", "property": "orbital make-up of the electronic states", "method": {"name": "r²SCAN, with Löwdin's projections of the states", "program": "our DFT code", "known_error": "In our tests on 61 crystals, our DFT code and VASP agreed within 0.05 eV on a centre and 1 point on a share nine times in ten, but another choice of orbitals often changes a share by 10 to 60% of itself, and typically moves a centre by 0.1 eV, or by 0.3 for an early metal's d and 0.7 for a metal's p."}, "notes": ["Our DFT code projects the states on free atoms' orbitals, made orthogonal by Löwdin's method, and our own script averages over energy, so counts and shares are approximate.", "A shell's centre is the mean energy of the middle 80% of its filled states, over all its element's atoms, and its marks are the means around their 10% and 90% points. Its count includes its share of the bonds, so a formally empty shell has one too.", "Energies are from the Fermi level, and states are counted down to −12 eV, or −17 for Ga 4s and Ga 4p. A shell may have gaps between its marks, so its centre is a mean and needn't be a level. Weight in a distant band can pull a mark far out, and the centre too.", "Densities of states are of both spins, and are converged to about 5%, except beside narrow peaks and in dips. Those at the Fermi level are averaged over about 0.1 eV, so beside a steep edge they take in its tail.", "The rest of the states lies in shells that aren't named, such as most elements' outer s, or in no orbital, as between the atoms. Most metals' empty p shells aren't projected on, so their neighbours' counts and shares take in part of that weight.", "These states are calculated without spin–orbit coupling, which would split Au 5d."], "values": {"filled_shells": {"Rh 4d": {"electrons_per_atom": 8.4, "centre_eV": -2.9, "lower_mark_eV": -5.0, "upper_mark_eV": -1.3}, "Au 5d": {"electrons_per_atom": 9.5, "centre_eV": -5.61, "lower_mark_eV": -7.0, "upper_mark_eV": -4.0}, "Ga 4s": {"electrons_per_atom": 1.1, "centre_eV": -6.68, "lower_mark_eV": -9.6, "upper_mark_eV": -1.9}, "Ga 4p": {"electrons_per_atom": 2.0, "centre_eV": -3.83, "lower_mark_eV": -8.3, "upper_mark_eV": -0.6}}, "states_at_the_fermi_level_per_eV_per_atom": 0.35, "mean_states_per_eV_per_atom_in_ranges_from_the_fermi_level": {"−1.5 to 0 eV": 0.4, "−0.3 to 0 eV": 0.38, "0 to 0.3 eV": 0.37, "0 to 1.5 eV": 0.32}, "shares_at_the_fermi_level_percent": {"Ga 4p": 59, "Rh 4d": 20, "Ga 4s": 11, "Au 5d": 4, "the rest": 6}, "states_at_the_fermi_level_per_eV_per_atom_of_its_element": {"Rh 4d": 0.41, "Au 5d": 0.075, "Ga 4s": 0.058, "Ga 4p": 0.31}}, "structure": {"cell": {"a": 5.881, "b": 6.218, "c": 11.623}, "sites": [["Rh", "4e", 0, 0.25, 0.1191], ["Au", "4e", 0, 0.25, 0.6323], ["Ga", "8f", 0.2387, 0, 0], ["Ga", "8g", 0.25, 0.0279, 0.25]], "relaxed_in": "r²SCAN", "starting_structure": "a calculated one from the Alexandria database"}, "ground_state": {"method": "r²SCAN", "program": "our DFT code", "energy_above_hull_meV_per_atom": 33, "magnetic_order": "none"}, "notes_on_the_results": {"notes": ["Within 1.5 eV of the Fermi level the density of states, per eV and atom and averaged over about 0.1 eV, is highest (0.45) at the lower end of that range. Within 1.5 eV of the Fermi level it is lowest (0.24) at +1.00 eV.", "The remaining notes are on the crystal's structure and ground state.", "The crystal's relaxation began in space group C2/m with 12 atoms in the primitive cell, and ended within 0.03 Å of the higher symmetry of space group Imma."]}, "run_times": {"this_property": ["Our DFT code, r²SCAN single point with density of states (12 atoms, 7×7×7 k-mesh, 1,872-point k-mesh for the density of states): 60 s on 16 vCPUs (AMD EPYC)."]}}